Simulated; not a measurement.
{"formula": "BaCaPt2Ga4", "space_group": "Amm2", "property": "Bader charges", "method": {"name": "r²SCAN, with Bader's analysis of the density", "program": "our DFT code", "known_error": "In our tests on over 100 crystals, our DFT code's and VASP's mean charges of an element differed by 0.01 e in the median, and by about 0.3 e at most, in perchlorates, where our DFT code's match a calculation with all the electrons."}, "notes": ["Sites are numbered by element in the order of the structure's list, and are given only where an element's atoms differ by 0.05 e or more.", "A Bader charge is not an oxidation state: in a salt it's usually smaller, and in an alloy it also counts how the atoms share the space.", "Our own script averages the atoms' charges, and gives any maximum of the density on a bond between two like atoms of a non-metal or metalloid to those atoms.", "Electrons between the atoms, as in an electride, count as an atom's unless the density has a maximum there.", "The values leave out spin–orbit coupling."], "structure": {"cell": {"a": 7.438, "b": 4.191, "c": 11.241}, "sites": [["Ba", "2a", 0, 0, 0], ["Ca", "2b", 0.5, 0, 0.1053], ["Pt", "2a", 0, 0, 0.2733], ["Pt", "2b", 0.5, 0, 0.8332], ["Ga", "4c", 0.2019, 0, 0.7206], ["Ga", "4c", 0.3142, 0, 0.379]], "relaxed_in": "r²SCAN", "starting_structure": "a calculated one from the Open Quantum Materials Database"}, "values": {"mean_charges_e": {"Ba": 1.21, "Ca": 1.43, "Pt": -1.5, "Ga": 0.09}, "charges_of_unlike_sites_e": {"Pt1": -1.39, "Pt2": -1.62, "Ga1": 0.05, "Ga2": 0.13}, "mean_basin_volumes_Å3": {"Ba": 25.8, "Ca": 15.5, "Pt": 26.2, "Ga": 20.4}}, "ground_state": {"method": "r²SCAN", "program": "our DFT code", "energy_above_hull_meV_per_atom": 54, "magnetic_order": "none"}, "run_times": {"this_property": ["Our DFT code, r²SCAN single point with Bader charges (8 atoms, 540 k-points): 45 s on 4 vCPUs (AMD EPYC)."]}}